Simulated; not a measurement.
{"formula": "Zn2VN3", "space_group": "Cmc2_1", "property": "Seebeck coefficient against doping and temperature", "of": {"carriers": "holes"}, "method": {"name": "Boltzmann equation at a constant relaxation time, on HSE06's bands with spin–orbit coupling, as our own script fitted them to its levels and r²SCAN's", "program": "The DFT code and BoltzTraP2 26.3.1", "known_error": "In our only tests with gaps over 1 eV in r²SCAN, on three oxides and TiCoSb, whose gaps reach 2.2 eV, it fell short of all 14 measured coefficients, typically by a third."}, "notes": ["BoltzTraP2 interpolated the bands from 231 k-points that symmetry leaves distinct, and misses further points near the edges by about 1 meV.", "Each mass is that of one parabolic band with as many holes and the same conductivity or Seebeck coefficient.", "The values without an axis are for grains of all orientations side by side.", "While one sign of carrier conducts, the coefficient depends on how the relaxation time changes with energy, and not on its length. The second set of values has scattering in proportion to the density of states, which in doped crystals missed measurements by more, nearly always falling short, and sometimes had the wrong sign.", "Doping only moves the Fermi level in the static crystal's bands, which is crude at 10²¹ per cm³. Phonon drag and polarons are left out, and whether the crystal can be so doped or so heated isn't calculated.", "The remaining notes are on the crystal's structure and ground state.", "The gap in r²SCAN is typically 20 to 30% too narrow, by our tests."], "caution": "Some of these results are doubtful; see the notes after them.", "values": {"net_doping_per_cm3": [1e+18, 1e+19, 1e+20, 1e+21], "seebeck_coefficient_microvolt_per_K": {"300 K": [580, 383, 195, 64], "600 K": [678, 480, 286, 122], "900 K": [740, 542, 346, 168]}, "seebeck_coefficient_with_scattering_by_density_of_states_microvolt_per_K": {"300 K": [515, 320, 142, 24], "600 K": [610, 412, 220, 57], "900 K": [666, 468, 272, 93]}, "seebeck_coefficient_by_axis_microvolt_per_K": {"a": {"300 K": [580, 383, 196, 65], "600 K": [676, 478, 284, 113], "900 K": [728, 529, 332, 147]}, "b": {"300 K": [578, 381, 192, 60], "600 K": [675, 477, 283, 123], "900 K": [740, 542, 346, 171]}, "c": {"300 K": [580, 383, 195, 67], "600 K": [690, 493, 300, 151], "900 K": [778, 581, 386, 217]}}, "conductivity_over_relaxation_time_1e18_per_ohm_m_s": {"300 K": [0.025, 0.25, 2.4, 20], "600 K": [0.022, 0.22, 2.1, 18], "900 K": [0.018, 0.18, 1.8, 16]}, "conductivity_over_relaxation_time_by_axis_1e18_per_ohm_m_s": {"a": {"300 K": [0.043, 0.43, 4.2, 36], "600 K": [0.038, 0.38, 3.7, 32], "900 K": [0.031, 0.31, 3.1, 26]}, "b": {"300 K": [0.019, 0.18, 1.8, 14], "600 K": [0.016, 0.16, 1.5, 13], "900 K": [0.013, 0.13, 1.3, 11]}, "c": {"300 K": [0.012, 0.12, 1.2, 10], "600 K": [0.011, 0.11, 1.1, 10], "900 K": [0.01, 0.1, 1.0, 10]}}, "fermi_level_below_the_valence_band_top_eV": {"300 K": [-0.11, -0.04, 0.03, 0.16], "600 K": [-0.28, -0.16, -0.03, 0.14], "900 K": [-0.47, -0.29, -0.11, 0.1]}, "conductivity_mass_in_electron_masses": {"300 K": [1.1, 1.1, 1.2, 1.4], "600 K": [1.3, 1.3, 1.3, 1.5], "900 K": [1.5, 1.5, 1.6, 1.8]}, "seebeck_mass_in_electron_masses": {"300 K": [2.0, 2.0, 2.0, 2.2], "600 K": [2.1, 2.1, 2.1, 2.3], "900 K": [2.3, 2.3, 2.3, 2.4]}, "highest_power_factor_over_relaxation_time_1e10_W_per_m_K2_s": {"300 K": 10, "600 K": 27, "900 K": 44}, "doping_at_that_power_factor_per_cm3": {"300 K": 2e+20, "600 K": 8e+20, "900 K": 1e+21}, "seebeck_coefficient_at_that_power_factor_microvolt_per_K": {"300 K": 133, "600 K": 138, "900 K": 168}, "gap_of_these_bands_eV": 2.34}, "structure": {"cell": {"a": 9.475, "b": 5.555, "c": 5.225}, "sites": [["Zn", "8b", 0.1665, 0.1642, 0], ["V", "4a", 0, 0.337, 0.4885], ["N", "4a", 0, 0.3548, 0.8453], ["N", "8b", 0.1524, 0.1803, 0.3869]], "relaxed_in": "r²SCAN", "starting_structure": "a calculated one from the Materials Project"}, "ground_state": {"method": "r²SCAN", "program": "dft", "energy_above_hull_meV_per_atom": 0, "magnetic_order": "none"}, "notes_on_the_results": {"notes": ["The bands are r²SCAN's, corrected by a fit to HSE06's own levels at 42 k-points. Near the edges the fit misses a point that is left out of it by about 4 meV, on average.", "The bands have a gap of 2.34 eV, against a gap of 1.46 eV in r²SCAN with spin–orbit coupling.", "Within 0.3 eV of their top, the valence bands have maxima at a point near k = (0, 0.62, 0) (2 valleys). Here k is in the reciprocal axes of the conventional cell. Valleys with a barrier of under 15 meV between them count as one.", "The highest power factor is sought among the dopings of 10¹⁷ to 10²¹ per cm³ that give the coefficient the carriers' own sign, and leave the Fermi level within 0.5 eV of the gap. At 900 K it is still rising at one of those limits."]}, "run_times": {"this_property": ["r²SCAN+SOC single point with band energies, 6 runs (12 atoms, 72 k-points): from 8 s (bands at 29 k-points) to 34 s (bands at 58 k-points) on 16 vCPUs, summing to 1.8 min.", "Gaussian-process model of a hybrid's correction to the bands, 3 runs: 2 to 4 s each on 4 vCPUs (Intel Xeon), summing to 8 s.", "HSE06+SOC single point with band energies, 2 runs (12 atoms, 36 k-points, light settings): 66 s (bands at 12 k-points) and 2.7 min (bands at 18 k-points) on 16 vCPUs.", "BoltzTraP2, band interpolation and Boltzmann transport (12 atoms, 20 bands, 231 irreducible k-points): 15 s on 4 vCPUs (Intel Xeon).", "BoltzTraP2, band interpolation and search for valleys (12 atoms, 20 bands, 231 irreducible k-points): 5 s on 4 vCPUs (Intel Xeon).", "Together these used 92 vCPU-minutes."]}}